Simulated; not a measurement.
{"step": "AlCl3I* → AlCl3* + I*", "face": "θ-CuAl₂(101)", "about": "Part of a network of reactions for the thermal atomic layer deposition of CuAl2 on itself. The slab was cut from the crystal at rev-vdW-DF2's lattice (a = 6.044, c = 4.870 Å), and is 6.3 Å thick, with its lowest 42% of atoms held and Al and Cu outermost. In rev-vdW-DF2 its surface energy is 20% above that of the lowest face that was tried, (001), at chemical potentials midway between those of the film's equilibria with its two neighbouring solids. In rev-vdW-DF2's tests of this slab with Cl, CO and an adatom, a finer k-mesh than the energies' moved an energy of adsorption by up to 0.03 eV (2.5%), a wider cell (where the site was the same) by 0.01 eV (1.1%), and more held layers by 0.11 eV (10.4%), where the percentages are of those energies' mean size. By rev-vdW-DF2's static energies this ending would take up more Al even at the film's Al-poor limit, so a lone fragment here binds to a face that would probably be partly covered. The film is taken to be this form of the crystal, though it may grow in another, or be amorphous.", "method": "Plane-wave PAW DFT in our DFT code. rev-vdW-DF2 made the structures and vibrations, from starts that learned potentials proposed, and r²SCAN+rVV10, optB88-vdW and RPBE are single points on those structures. optB88-vdW is close kin to rev-vdW-DF2, so their agreement shows little, and RPBE has no dispersion, so it binds large fragments too weakly. A star marks what is adsorbed. Each fragment is alone in its cell on a clean face, where a film that grows is crowded and rough. Energies are electronic, with no zero-point energy unless they say so. The slab is Al48Cu24, with its lowest 30 atoms held, in a cell of 1.41 nm² by 25 Å, with a dipole correction. Its k-mesh is 2×2 shifted for structures and 3×3 shifted for energies, which are extrapolated from a Gaussian smearing of 0.2 eV. Each energy had a search for lower electronic states. rev-vdW-DF2's also tested for a magnet, and the other methods have spin only where it found one. Wavenumbers are with the slab held still, so by the reduced mass the stretch of a bond to one of its atoms is too low, by up to about half where that atom is much the lighter. Reactants and products are each at their lowest found, and apart, from runs that aren't among those timed here. For a metal complex that any cycle doses, a whole silane, H2, O2, O3 and N2O, that is only among the forms in which it lands from the gas. Atoms count as bonded within 1.22 times the sum of their covalent radii plus 0.1 Å, and hollows of different stacking aren't told apart.", "search": "The learned potential PET-MAD began 18 scans and 40 guesses with the bonds half made, and refined the lowest, which it also tried at 24 other places. Another learned potential climbed from 32 copies of the lowest tops. DFT tried 3 of the lowest paths, and a lower one may exist. Moves between sites and conformers are taken to be faster than the step. One calculator jumped between all these structures, which is the likely cause of any warning on its trajectory's energy.", "known_errors": ["Against 15 barriers of small molecules on Ru, Rh, Ir and NiAl, derived from measurements (three are those of functionals that match molecular beams, one of them RPBE), the mean absolute error was 0.41 eV (46% of the mean size) in rev-vdW-DF2, 0.50 (55%) in r²SCAN+rVV10, 0.35 (39%) in optB88-vdW and 0.16 (18%) in RPBE. On average rev-vdW-DF2 put the 7 from the gas 0.56 eV (77%) too low, the 5 splittings on the surface 0.29 eV (31%) too low and the 3 recombinations 0.28 eV (22%) too high. In rev-vdW-DF2, 29 differences between them of over 0.2 eV (0.87 on average) were 58% off, and 86% had the right sign. So rev-vdW-DF2 missed our pass mark (0.2 eV and 25%, with differences under 50% off and 85% right in sign). RPBE met it. Trends between faces are barely tested. No measured case had a halogen, a precursor or a large ligand, or was on Mo or a silicide.", "In all 26 whole reactions that were checked against tabulated enthalpies (of metal halides, carbonyls and RuO₄), all four methods put the way from the gaseous precursor to the film too far uphill, by a mean 1.6 to 1.9 eV a molecule (47% to 57% of the mean size). Their spread doesn't show this error, and how it's shared among the steps is unknown.", "A random 162 steps were searched again on PET-MAD alone, about three times as hard and from another seed. In rev-vdW-DF2 its top was over 0.1 eV lower (about 14% of a typical barrier) in 24, and that much higher in 11. Only 10 of the lower ones were converged saddles that lead to the products, and those were at most 0.5 eV lower.", "As a test of the program alone, VASP made r²SCAN+rVV10 single points on the same structures for 1099 steps of smaller fragments without spin. Its barriers differed from our DFT code's by a mean 0.004 eV (0.6% of their mean size), and by at most 0.03."], "outcome": "The top is a saddle that was converged on DFT's forces, with a negative curvature along its mode. DFT relaxations from its two sides gave the structures before and after it. Those could stop at 0.05 eV/Å, so either may be a shelf and no true minimum.", "top_above_the_reactants_eV": {"rev-vdW-DF2": 0.0, "r²SCAN+rVV10": -0.01, "optB88-vdW": 0.0, "RPBE": 0.0, "range": "0.01 eV, of values near zero (0.01 eV without RPBE)"}, "reaction_energy_eV": {"rev-vdW-DF2": -0.67, "r²SCAN+rVV10": -0.91, "optB88-vdW": -0.66, "RPBE": -0.89, "range": "0.25 eV, 32% of their mean size (0.25 eV without RPBE)", "signs": "agree"}, "rates": {"about": "By transition-state theory, at kT/h over the highest in free energy of the top and the two sides, with no tunnelling, diffusion or count of equivalent paths. Where two fragments meet, a constant is per site, and is to be multiplied by both coverages. The adsorbate's atoms vibrate harmonically on a rigid slab, with imaginary modes and those under 50 cm⁻¹ raised to that, which understates the entropy of what is loosely bound.", "°C": [200, 300, 400], "forward": {"rev-vdW-DF2_zero_point_change_to_the_top_eV": 0.0, "rev-vdW-DF2_prefactor_over_the_top_at_300_°C_per_s": "1.8e+12", "log10_rate_constant_per_s": {"rev-vdW-DF2": [12.3, 12.3, 12.3], "r²SCAN+rVV10": [12.4, 12.4, 12.3], "optB88-vdW": [12.2, 12.2, 12.3], "RPBE": [12.2, 12.2, 12.3], "range": [0.2, 0.2, 0.0], "range_without_RPBE": [0.2, 0.2, 0.0]}}, "backward": {"rev-vdW-DF2_zero_point_change_to_the_top_eV": -0.01, "rev-vdW-DF2_prefactor_over_the_top_at_300_°C_per_s": "1.1e+12", "log10_rate_constant_per_s": {"rev-vdW-DF2": [5.0, 6.2, 7.1], "r²SCAN+rVV10": [2.5, 4.2, 5.4], "optB88-vdW": [5.0, 6.3, 7.2], "RPBE": [2.6, 4.3, 5.4], "range": [2.5, 2.1, 1.8], "range_without_RPBE": [2.5, 2.1, 1.8]}}}, "in_rev-vdW-DF2": {"apart": {"AlCl3I*": "Al to 1 Al and 1 Cu; Cl to 1 Al (×2); I to 1 Al", "AlCl3*": "Al to 1 Al and 1 Cu; Cl to 1 Al", "I*": "I to 1 Al and 1 Cu"}, "along_the_path": {"before": {"eV_against_the_top_on_the_structures_mesh": 0.0, "parting_Al1–I5_Å": 2.93, "bonded": "Al to 1 Al and 1 Cu; Cl to 1 Al (×2); I to 1 Al"}, "top": {"eV_against_the_top_on_the_structures_mesh": 0.0, "parting_Al1–I5_Å": 3.09, "bonded": "Al to 1 Al and 1 Cu; Cl to 1 Al (×2); I to 1 Al"}, "after": {"eV_against_the_top_on_the_structures_mesh": -0.56, "parting_Al1–I5_Å": 4.3, "bonded": "Al to 1 Al and 1 Cu; Cl to 1 Al; I to 1 Al and 1 Cu"}}, "at_the_top": {"bonds_to_the_slab_Å": {"Al1–Cu(s)": [2.39], "Al1–Al(s)": [3.13], "Cl3–Al(s)": [2.37], "Cl4–Al(s)": [2.35], "I5–Al(s)": [2.63]}, "own_bonds_Å": {"Al1–Cl2": 2.13, "Al1–Cl3": 2.42, "Al1–Cl4": 2.48, "Al1–I5": 3.09}, "bader_charge_e": -1.13, "bader_charges_e": {"Al1": 2.0, "Cl2": -0.79, "Cl3": -0.86, "Cl4": -0.85, "I5": -0.63}, "work_function_eV": {"clean": 4.6, "with_it": 5.14}, "d_band_centre_of_the_bonded_atoms_when_clean_eV": -3.3, "largest_move_of_a_slab_atom_Å": 0.35, "wavenumbers_cm-1": "29i 28 34 53 60 97 102 109 121 153 177 192 232 262 506", "structure_Å": "Al1 0.00 0.00 1.97; Cl2 -0.77 0.59 3.87; Cl3 1.79 1.64 2.00; Cl4 -1.43 -2.03 1.94; I5 2.28 -2.07 2.33; Cu(s) -0.07 0.10 -0.41; Al(s) 1.64 -1.58 -0.17; Al(s) 1.96 1.70 -0.36; Al(s) -1.13 -2.23 -0.38"}}, "run_times": ["a search for a fragment's poses with the learned potential PET-MAD (77 atoms): 665 s on 16 vCPUs (AMD EPYC).", "a search for a step's saddles with the learned potential PET-MAD (77 atoms): 732 s on 16 vCPUs (Intel Xeon).", "rev-vdW-DF2 search for a saddle and its ends in our DFT code, with the learned potential PET-MAD choosing the steps, 2 runs (77 atoms): 743 to 1,022 s each on 16 vCPUs (Intel Xeon).", "rev-vdW-DF2 relaxation of a slab in our DFT code (72 atoms): 53 s on 16 vCPUs (Intel Xeon).", "rev-vdW-DF2 single point on a slab in our DFT code, with a search for lower electronic states, 3 runs (72 to 77 atoms): 18 to 586 s each on 16 vCPUs (AMD EPYC, Intel Xeon).", "r²SCAN+rVV10 single point on a slab in our DFT code, with a search for lower electronic states, 2 runs (72 to 77 atoms): 322 to 361 s each on 16 vCPUs (Intel Xeon).", "optB88-vdW single point on a slab in our DFT code, with a search for lower electronic states, 2 runs (72 to 77 atoms): 32 to 55 s each on 16 vCPUs (AMD EPYC, Intel Xeon).", "RPBE single point on a slab in our DFT code, with a search for lower electronic states, 2 runs (72 to 77 atoms): 27 to 51 s each on 16 vCPUs (AMD EPYC).", "searches for saddles and their ends with a learned potential, and not DFT (77 atoms): 28 s on one shared H100.", "rev-vdW-DF2 force constants of an adsorbate by finite differences in our DFT code (77 atoms): 945 s on 16 vCPUs (Intel Xeon)."]}